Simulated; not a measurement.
{"formula": "Hf2NbMn9", "space_group": "R-3m", "property": "magnetocrystalline anisotropy and orbital moments", "method": {"name": "r²SCAN with spin–orbit coupling, in the projected form, by second variation, summed by tetrahedra, without the spins' canting", "program": "dft", "known_error": "On 20 ferromagnetic metals in our tests, given their measured structures and orders, it had the measured easy direction for 16 and the anisotropy constant within a factor of two for 10, but another order can reverse its sign. r²SCAN has no unique form for spins that can tilt. On 60 random magnets with small cells, in the DFT code but with smearing, older PAW data and coarser k-meshes, the spin–orbit part in its multicollinear form, which we trust less, differed from the projected form's by a median of 21%, and had the other sign for 6."}, "notes": ["With so heavy an element, second variation can be a third off a self-consistent result.", "The anisotropy is for 0 K, and includes the dipolar energy. We haven't tested the orbital moments against measurements.", "The remaining notes are on the crystal's structure and ground state.", "r²SCAN can give a metal moments that are too large, or that the real one lacks, and can choose the wrong order.", "r²SCAN's large moments on Mn made several metals' volumes over 5% too large in our tests."], "caution": "The crystal's structure or ground state is in some doubt; see the notes after the results.", "values": {"anisotropy_constant_MJ_per_m3": 0.65, "anisotropy_energy_meV_per_magnetic_atom": 0.082, "easy_axis": "a", "hard_axis": "[0.50 1 0.33]", "direction_is_clear_of_the_k_point_error": true, "orbital_moments_μB": {"spins along a": {"Hf": -0.022, "Mn1": -0.001, "Mn2": 0.001, "Mn3": -0.001}, "spins along [0.50 1 −0.10]": {"Hf": -0.026, "Mn1": -0.01, "Mn2": 0.007, "Mn3": -0.004}}}, "structure": {"cell": {"a": 5.112, "c": 24.2}, "sites": [["Hf", "6c", 0, 0, 0.1389], ["Nb", "3a", 0, 0, 0], ["Mn", "3b", 0, 0, 0.5], ["Mn", "6c", 0, 0, 0.3362], ["Mn", "18h", 0.1619, 0.8381, 0.249]], "relaxed_in": "r²SCAN", "starting_structure": "a calculated one from the Alexandria database"}, "ground_state": {"method": "r²SCAN", "program": "dft", "energy_above_hull_meV_per_atom": 118, "magnetic_order": "antiferromagnetic"}, "notes_on_the_results": {"notes": ["In the calculated order, spins are opposed in 2/3 of the Mn3–Mn3 pairs at 2.48 Å and in all of the Mn2–Mn3 pairs at 2.49 Å. An element's sites are numbered as they come in the structure. The real crystal's pattern can be another.", "Spin–orbit coupling is added to the collinear state by second variation. In r²SCAN the spin moments within atomic spheres are Hf ±0.19; Mn1 ±2.97; Mn2 ±3.29; Mn3 ±3.14 and ±2.98 μB.", "The easiest direction is a. Spins along [0.50 1 −0.10] cost 0.082 meV per magnetic atom more, and along [0.50 1 0.33], the hardest, 0.210. The barrier between the first two is K = 0.65 MJ/m³, to within about 0.04 from the k-points and how they are summed. The order has less symmetry than the crystal, and this is for the domain whose spins are reversed by the shortest step along [110] and kept by that along a.", "In meV per magnetic atom, the energy along [0.50 1 −0.10] less that along a is made of +0.0378 from spin–orbit coupling in second variation with smearing, +0.0106 from removing the smearing and +0.0335 from the dipolar fields between the atoms (without a sample's shape). Half the change in each element's spin–orbit energy is Hf +0.0236, Nb −0.0458, Mn +0.0619. That splits what two elements cause together equally between them, and would add up to the first part if second order were exact.", "Orbital moments are means over a site's atoms, projected on orthogonalised (Löwdin) atomic orbitals, in second variation, and positive where parallel to the atom's spin.", "The dipolar part is summed over the spin density of the run without spin–orbit coupling. It leaves out each atom's field on itself, taking an atom to be all the points that lie nearest to it. With touching spheres as the atoms, it would be +0.031 meV per magnetic atom, in place of +0.033.", "In its projected form, r²SCAN sees the spin density only along the direction that is being tested, so a tilt of the spins away from that direction has no exchange field. Symmetry lets the spins cant when they lie along some of these directions. The projected form leaves out the energy of that canting, which can exceed the whole anisotropy, and reverse its sign.", "The finest k-mesh has 1,024 points. The directions' energies are summed on it by tetrahedra, which have no smearing but converge more slowly with the k-mesh. The density, the spin and orbital moments and the elements' shares have a Gaussian smearing of 0.1 eV. The PAW data and the cutoff, of 528 eV, are the defaults of the DFT code.", "The remaining notes are on the crystal's structure and ground state.", "In its magnetic order, a distortion strains the crystal by up to 1.9% and shifts atoms by up to 0.08 Å, which is averaged out in the structure that is given."]}, "run_times": {"this_property": ["r²SCAN single point (24 atoms, 128 k-points, spin-polarised): 1.8 min on 16 vCPUs (Intel Xeon).", "NumPy and SciPy, dipolar sum over the spin density: 15 s on 16 vCPUs (Intel Xeon).", "r²SCAN single point with force-theorem magnetic anisotropy, continued from the converged state, 2 runs (24 atoms, 128 k-points, spin-polarised): 3.9 min and 16 min (1,024-point k-mesh for the non-self-consistent bands) on 16 vCPUs (Intel Xeon).", "Together these used 5.8 vCPU-hours."]}}